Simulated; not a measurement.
{"formula": "CsSbS2", "space_group": "P2_1/c", "property": "relaxed structure and ground state", "method": {"name": "r²SCAN+D4", "program": "dft", "in_general": "The crystal is relaxed with density functional theory in a plane-wave PAW code, using r²SCAN+D4, with spin. That is r²SCAN, a meta-GGA functional, with the D4 correction for dispersion forces. DFT starts from a learned potential's guess (PET-MAD or PET-OMat) where that lies near the starting structure, and from the starting structure too where the guess goes far. A few collinear magnetic orders are tried wherever a moment survives, and the relaxation keeps the starting symmetry unless such an order lowers it. All this is at 0 K, for perfectly ordered crystals, without zero-point energy, spin–orbit coupling or a Hubbard U. D4 adds an attraction between pairs of atoms, whose strength goes by their elements, their numbers of neighbours and their estimated charges, and a term for triples. For many elements the pairs' strength can change abruptly with the number of neighbours, which put steps of up to 40 meV per atom in the energies of their measured crystals as we scaled the cells. Such steps turned up with Be, Na, Mg, K, Ca, Cr, Mn, Fe, Co, Ni, Rb, Sr, Tc, Ru, Pd, In, Sn, Cs, Ba, Eu, Re, Os, Tl and Pb, though seldom with some of them. Smaller ones, of up to about 7 meV per atom, also turned up with some of the other elements, most often Mo and W."}, "notes": ["The dispersion term of r²SCAN+D4 can change abruptly with an atom's number of neighbours. As we scaled measured crystals' cells, this put steps of up to 5 meV per atom in the energies of some with Cs. We didn't check this crystal or its elements' references for such a step. One could make its cell and energy wrong."], "structure": {"cell": {"a": 7.68, "b": 9.834, "c": 7.108, "beta": 101.8}, "sites": [["Cs", "4e", 0.1535, 0.0706, 0.2876], ["Sb", "4e", 0.4029, 0.6649, 0.3548], ["S", "4e", 0.1892, 0.746, 0.5452], ["S", "4e", 0.3134, 0.0664, 0.8039]], "relaxed_in": "r²SCAN+D4", "starting_structure": "a measured one from the Crystallography Open Database", "before_relaxation": {"space_group": "P2_1/c", "cell": {"a": 7.715, "b": 9.784, "c": 7.059, "beta": 101.44}, "sites": [["Cs", "4e", 0.1556, 0.0738, 0.2877], ["Sb", "4e", 0.3987, 0.6651, 0.3505], ["S", "4e", 0.1885, 0.7451, 0.5447], ["S", "4e", 0.3118, 0.0662, 0.8022]]}}, "values": {"volume_Å3_per_atom": 32.84, "density_g_per_cm3": 4.03, "formation_energy_eV_per_atom": -0.87, "band_gap_eV": 2.2, "least_direct_gap_eV": 2.34, "magnetic_order": "none"}, "measured": ["Measured at an unlisted temperature: a = 7.715 Å, b = 9.784 Å, c = 7.059 Å and β = 101.44° (Doklady Akademii Nauk SSSR 251, 603, 1980; COD 1530125). The relaxed volume is 0.6% larger. In the measured cell, the relaxed fractional coordinates put every atom within 0.04 Å of its measured place."], "notes_on_the_results": {"notes": ["Relaxed CsSbS₂: space group P2_1/c, 16 atoms in the primitive cell, 32.84 Å³ per atom, 4.03 g/cm³", "Neighbours: Cs has 8 S at 3.59 to 3.88 Å and 1 Sb at 3.86 Å [1 more S at 4.48 Å]. Sb has 4 S (3 at 2.38 to 2.61 and 1 at 3.07 Å) [SbS₄, with angles of 87 to 174°]. S1 has 2 Sb at 2.46 and 2.61 Å (101° apart) and 4 Cs (1 at 3.59, 2 at 3.60 and 1 at 3.66 Å). S2 has 2 Sb at 2.38 and 3.07 Å (93° apart) and 4 Cs at 3.62 to 3.88 Å. The shortest Sb–Sb distance is 3.93 Å.", "Formation energy: −0.870 eV per atom, from bcc Cs (space group Im-3m), rhombohedral Sb (space group R-3m) and orthorhombic S₈ (space group Fddd).", "Magnetism: no moments survive from a start with parallel spins.", "Band gap (r²SCAN+D4): 2.20 eV, indirect, from a point near k = (0.39, 0.42, 0.1) to a point near k = (0.33, 0, 0). At their nearest, the two edges' k-points lie 0.29 Å⁻¹ apart. The least direct gap is 2.34 eV, at a point near k = (0.5, 0.28, 0). Here k is in the reciprocal axes of the conventional cell."]}, "run_times": {"this_calculation": ["r²SCAN+D4 single point (16 atoms, 20 k-points, spin-polarised): 31 s on 4 vCPUs (Intel Xeon).", "r²SCAN+D4 single point (16 atoms, 72 k-points): 14 s on 16 vCPUs (Intel Xeon).", "r²SCAN+D4 relaxation (16 atoms, 20 k-points, 9 steps): 13 s on 16 vCPUs (Intel Xeon).", "r²SCAN+D4 single point with band energies, 2 runs (16 atoms, 20 k-points): 9 s (bands at 54 k-points) and 20 s (bands at 66 k-points) on 16 vCPUs (Intel Xeon).", "r²SCAN+D4 single point with band energies, 2 runs (16 atoms, 20 k-points): 22 s (bands at 15 k-points) and 32 s (bands at 19 k-points) on 4 vCPUs (Intel Xeon).", "Together these used 21 vCPU-minutes."]}}